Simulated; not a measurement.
{"fragment": "Al(CH3)3Cl", "formula": "AlC3H9Cl", "face": "NiAl(100)", "about": "Part of a network of reactions for the thermal atomic layer deposition of NiAl on itself. The slab was cut from the crystal at rev-vdW-DF2's lattice (a = 2.881 Å), and is 8.6 Å thick, with its lowest 57% of atoms held and Al outermost. In rev-vdW-DF2 its surface energy is 26% above that of the lowest face that was tried, (110), at chemical potentials midway between those of the film's equilibria with its two neighbouring solids. In rev-vdW-DF2's tests of this slab with Cl, CO and an adatom, a finer k-mesh than the energies' moved an energy of adsorption by up to 0.02 eV (1.4%), a wider cell (where the site was the same) by 0.007 eV (0.4%), and more held layers by 0.03 eV (1.9%), where the percentages are of those energies' mean size.", "method": "Plane-wave PAW DFT. rev-vdW-DF2 made the structures and vibrations, from starts that learned potentials proposed, and r²SCAN+rVV10, optB88-vdW and RPBE are single points on those structures. optB88-vdW is close kin to rev-vdW-DF2, so their agreement shows little, and RPBE has no dispersion, so it binds large fragments too weakly. A star marks what is adsorbed. Each fragment is alone in its cell on a clean face, where a film that grows is crowded and rough. Energies are electronic, with no zero-point energy unless they say so. The slab is Al48Ni36, with its lowest 48 atoms held, in a cell of 1.00 nm² by 27.5 Å, with a dipole correction. Its k-mesh is 2×2 shifted for structures and 3×3 shifted for energies, which are extrapolated from a Gaussian smearing of 0.2 eV. Each energy had a search for lower electronic states. rev-vdW-DF2's also tested for a magnet, and the other methods have spin only where it found one. Free molecules and solids were relaxed in rev-vdW-DF2 too, in cells and meshes of their own, and each method has one cutoff for them and the slab. Atoms count as bonded within 1.22 times the sum of their covalent radii plus 0.1 Å, and hollows of different stacking aren't told apart. Wavenumbers are with the slab held still, so by the reduced mass the stretch of a bond to one of its atoms is too low, by up to about half where that atom is much the lighter.", "search": "The learned potential PET-MAD relaxed 112 starts, which were made by docking it at random sites. It then tried 96 changes to the lowest. Another learned potential relaxed 144 more starts. DFT relaxed 5 of the proposed structures.", "known_errors": ["Against 9 binding energies of H, O and small molecules on Ru, Rh and Ir, derived from measurements, the mean absolute error was 0.33 eV (29% of the mean size) in rev-vdW-DF2, 0.49 (43%) in r²SCAN+rVV10, 0.33 (29%) in optB88-vdW and 0.29 (25%) in RPBE. In rev-vdW-DF2, all of them were too strong. RPBE's error is mostly that of NH₃ and two alkanes, which it binds too weakly or not at all. In rev-vdW-DF2, 7 differences between them of over 0.2 eV (0.61 on average) were 25% off, and 100% had the right sign. So rev-vdW-DF2 missed our pass mark (0.2 eV and 25%, with differences under 50% off and 85% right in sign). Trends between faces are barely tested. No measured case had a halogen, a precursor or a large ligand, or was on Mo or a compound.", "In all 26 whole reactions that were checked against tabulated enthalpies (of metal halides, carbonyls and RuO₄), all four methods put the way from the gaseous precursor to the film too far uphill, by a mean 1.6 to 1.9 eV a molecule (47% to 57% of the mean size). Their spread doesn't show this error, and how it's shared among the steps is unknown.", "A random 75 early fragments were searched again, about three times as hard and from another seed. In rev-vdW-DF2 that found a state over 0.1 eV lower (3% of a mean formation energy) in 6 of them, by at most 0.8 eV. The larger ones among them had had about 50 to 65 starts on PET-MAD, where later ones have 112."], "first_starts_that_became_something_else_on_PET-MAD": {"Al(CH3)2Cl* + CH3*": 23, "Al(CH3)2* + CH3* + Cl*": 12, "Al(CH3)Cl* + 2 CH3*": 8, "Al(CH3)3* + Cl*": 2}, "formation_energy_eV": {"reaction": "Al(solid) + 3 CH4(g) + HCl(g) → Al(CH3)3Cl* + 2 H2(g)", "rev-vdW-DF2": -1.3, "r²SCAN+rVV10": -1.5, "optB88-vdW": -1.56, "RPBE": 0.26, "range": "1.82 eV, 158% of their mean size (0.26 eV without RPBE)", "signs": "differ, but only by RPBE's"}, "in_rev-vdW-DF2": {"bonded": "Al to 4 Al and 1 Ni; C to 1 Al (×2); Cl to 1 Al", "bonds_to_the_slab_Å": {"Al1–Ni(s)": [2.58], "Al1–Al(s)": [2.64, 2.7, 2.91, 2.97], "C2–Al(s)": [2.19], "C10–Al(s)": [2.13], "Cl14–Al(s)": [2.24]}, "own_bonds_Å": {"Al1–C2": 2.18, "Al1–C6": 1.99, "Al1–C10": 2.28}, "bader_charge_e": -1.21, "bader_charges_e": {"Al1": 2.0, "C2": -0.9, "C6": -0.7, "C10": -0.86, "Cl14": -0.85}, "work_function_eV": {"clean": 4.22, "with_it": 3.99}, "d_band_centre_of_the_bonded_atoms_when_clean_eV": -1.98, "largest_move_of_a_slab_atom_Å": 0.61, "poses_and_their_eV_above_it_on_the_structures_mesh": [["Al to 4 Al and 1 Ni; C to 1 Al (×2); Cl to 1 Al", 0.0], ["Al to 4 Al and 1 Ni; C to 1 Al (×3); Cl to 1 Al", 0.03]], "structure_Å": "Al1 0.00 0.00 1.82; C2 -2.09 -0.27 2.37; H3 -2.42 -1.29 2.59; H4 -1.60 0.11 3.29; H5 -2.98 0.39 2.33; C6 1.26 0.56 3.25; H7 0.72 0.54 4.22; H8 1.64 1.58 3.11; H9 2.11 -0.13 3.33; C10 0.43 -2.20 2.25; H11 -0.15 -1.81 3.12; H12 1.47 -2.28 2.58; H13 0.03 -3.22 2.15; Cl14 -0.84 2.75 2.26; Ni(s) 0.02 0.19 -0.76; Al(s) -2.13 -0.20 0.17; Al(s) 0.42 -1.99 0.13; Al(s) -0.47 2.36 0.08; Al(s) 2.19 0.67 0.02"}, "doubts": ["Some of these results are doubtful; see the notes after them."], "notes_on_the_results": {"doubts": ["In DFT 2 of its 5 starts didn't stay whole, and the lowest of those became Al(CH3)Cl* + 2 CH3*, so this minimum may be a high and short-lived one, whose energy is no guide to how strongly the face binds it."]}, "run_times": ["a search for a fragment's poses with the learned potential PET-MAD (98 atoms): 928 s on 16 vCPUs (Intel Xeon).", "relaxations with a learned potential, and not DFT (98 atoms): 42 s on one shared H100.", "rev-vdW-DF2 relaxation of a slab, 6 runs (84 to 98 atoms): 53 to 375 s each on 16 vCPUs (AMD EPYC, Intel Xeon).", "rev-vdW-DF2 single point on a slab, with a search for lower electronic states, 4 runs (84 to 98 atoms): 37 to 349 s each on 16 vCPUs (AMD EPYC, Intel Xeon).", "r²SCAN+rVV10 single point on a slab, with a search for lower electronic states, 2 runs (84 to 98 atoms): 123 to 130 s each on 16 vCPUs (AMD EPYC).", "optB88-vdW single point on a slab, with a search for lower electronic states, 2 runs (84 to 98 atoms): 73 to 104 s each on 16 vCPUs (Intel Xeon).", "RPBE single point on a slab, with a search for lower electronic states, 2 runs (84 to 98 atoms): 44 to 55 s each on 16 vCPUs (AMD EPYC, Intel Xeon).", "rev-vdW-DF2 force constants of an adsorbate by finite differences in the DFT code, 3 runs (98 atoms): 399 to 1,139 s each on 16 vCPUs (AMD EPYC, Intel Xeon)."]}